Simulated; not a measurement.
{"formula": "MgMn4O8", "space_group": "P-1", "property": "magnetocrystalline anisotropy and orbital moments", "method": {"name": "r²SCAN with spin–orbit coupling, in the projected form, by second variation, without the spins' canting", "program": "dft", "known_error": "Our tests hardly cover such a crystal, and so don't give its error. r²SCAN has no unique form for spins that can tilt. On 60 random magnets with small cells, in the DFT code but with older PAW data and coarser k-meshes, the spin–orbit part in its multicollinear form, which we trust less, differed from the projected form's by a median of 21%, and had the other sign for 6."}, "notes": ["The anisotropy is for 0 K, and includes the dipolar energy. We haven't tested the orbital moments against measurements.", "The remaining notes are on the crystal's structure and ground state.", "In our tests on oxides, the gap in r²SCAN with a U missed measured ones by 0.5 eV on average, and was about as often too wide as too narrow.", "r²SCAN+U can choose the wrong magnetic order, or give one to a crystal that really has none."], "caution": "Some of these results are doubtful; see the notes after them.", "values": {"anisotropy_constant_MJ_per_m3": 1.03, "anisotropy_energy_meV_per_magnetic_atom": 0.23, "easy_axis": "[0.93 −0.73 1]", "hard_axis": "[−0.58 1 0.46]", "direction_is_clear_of_the_known_error": null, "orbital_moments_μB": {"spins along [0.93 −0.73 1]": {"Mn1": -0.019, "Mn2": -0.012}, "spins along [1 0.92 −0.81]": {"Mn1": -0.006, "Mn2": -0.012}}}, "structure": {"cell": {"a": 5.192, "b": 5.695, "c": 5.841, "alpha": 62.68, "beta": 89.77, "gamma": 72.24}, "sites": [["Mg", "1a", 0, 0, 0], ["Mn", "2i", 0.4594, 0.5152, 0.7424], ["Mn", "2i", 0.4973, 0.0014, 0.7452], ["O", "2i", 0.2804, 0.7692, 0.862], ["O", "2i", 0.2852, 0.2192, 0.9035], ["O", "2i", 0.2946, 0.7578, 0.3354], ["O", "2i", 0.3175, 0.2318, 0.3935]], "relaxed_in": "r²SCAN+U (U = 1.7 eV on Mn)", "starting_structure": "a calculated one from the Materials Project"}, "ground_state": {"method": "r²SCAN+U", "program": "dft", "energy_above_hull_meV_per_atom": 53, "magnetic_order": "antiferromagnetic"}, "notes_on_the_results": {"notes": ["In the calculated order, spins are opposed in all of the Mn1–Mn2 pairs at 2.84 Å and in all at 2.86 Å. An element's sites are numbered as they come in the structure. The real crystal's pattern can be another.", "These values may be far off, even in sign, since it is an insulator whose Mn has 4 of one spin's d orbitals, and none of the other's, over 80% full.", "Spin–orbit coupling is added to the collinear state by second variation. In r²SCAN the spin moments within atomic spheres are Mn1 ±3.23, Mn2 ±2.47, O1 ±0.06, O3 ±0.08 μB. This calculation leaves out the U, so its moments and gap differ from the ground state's. Without spin–orbit coupling, and on a rough k-mesh, the gap is about 0.9 eV.", "The easiest direction comes out as [0.93 −0.73 1]. Spins along [1 0.92 −0.81] cost 0.232 meV per magnetic atom more, and along [−0.58 1 0.46], the hardest, 0.444. The barrier between the first two is K = 1.03 MJ/m³. In our tests on insulators semilocal functionals have missed by as much as this K, so which direction is easiest is in some doubt.", "In meV per magnetic atom, the energy along [1 0.92 −0.81] less that along [0.93 −0.73 1] is made of +0.244 from spin–orbit coupling in second variation and −0.012 from the dipolar fields between the atoms (without a sample's shape). Half the change in each element's spin–orbit energy is Mg +0.000, Mn +0.251, O −0.006. That splits what two elements cause together equally between them, and would add up to the first part if second order were exact.", "Orbital moments are means over a site's atoms, projected on orthogonalised (Löwdin) atomic orbitals, in second variation, and positive where parallel to the atom's spin.", "The dipolar part is summed over the spin density of the run without spin–orbit coupling. It leaves out each atom's field on itself, taking an atom to be all the points that lie nearest to it. With touching spheres as the atoms, it would be −0.004 meV per magnetic atom, in place of −0.012.", "In its projected form, r²SCAN sees the spin density only along the direction that is being tested, so a tilt of the spins away from that direction has no exchange field. Symmetry lets the spins cant when they lie along some of these directions. The projected form leaves out the energy of that canting, which can exceed the whole anisotropy, and reverse its sign. Second variation in the multicollinear form, which includes canting but can also give an ion a false anisotropy, above all one of spin ½, would make the whole energy along [1 0.92 −0.81] less that along [0.93 −0.73 1] +0.247 meV per magnetic atom, in place of +0.232.", "The finest k-mesh has 960 points, with a smearing of 0.05 eV. The directions are compared by their free energies at that smearing. The PAW data and the cutoff, of 594 eV, are the defaults of the DFT code."]}, "run_times": {"this_property": ["r²SCAN single point, 2 runs (13 atoms, spin-polarised): 55 s (64 k-points) and 91 s (120 k-points) on 4 vCPUs (Intel Xeon).", "NumPy and SciPy, dipolar sum over the spin density: 14 s on 4 vCPUs (Intel Xeon).", "r²SCAN single point with force-theorem magnetic anisotropy, continued from the converged state, 2 runs (13 atoms, 120 k-points, 960-point k-mesh for the non-self-consistent bands, spin-polarised): 16 to 18 min each on 4 vCPUs (Intel Xeon).", "Together these used 2.5 vCPU-hours."]}}